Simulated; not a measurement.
{"formula": "KAg2BiCl6", "space_group": "R3", "property": "electric field gradients and quadrupole couplings", "method": {"name": "r²SCAN+rVV10", "program": "dft", "known_error": "In our tests on 74 crystals, 83 quadrupole couplings of various elements lay typically 10% from the measured ones, and within 25% four times in five, though small ones can be far off."}, "notes": ["The gradients are for atoms at rest. Vzz is the tensor's principal value of largest size. A coupling is the size of eQVzz/h, for the isotope's tabulated quadrupole moment Q (Stone, IAEA, INDC(NDS)-0833, 2021, and for Bi arXiv:2503.19488). A site's number counts its element's sites in the structure's order. The gradients are calculated with harder PAW data than usual, which can change the gradients at elements other than Bi by about a tenth.", "Spin–orbit coupling is left out, which can move the gradients at and beside Bi. In our tests it moved some heavy elements' by next to nothing, and Bi's in Bi₂Se₃ by over half.", "The remaining notes are on the crystal's structure and ground state.", "r²SCAN+rVV10 puts Cu's and Ag's filled d levels too high, so such a compound's gap is typically 1 to 2 eV too narrow, and can close.", "With spin–orbit coupling a gap in r²SCAN+rVV10 is usually too narrow, so it needn't be nearer the real one than the gap without."], "caution": "Some of these results are doubtful; see the notes after them.", "values": {"sites": {"K": {"Vzz_1e21_V_per_m2": 0.83, "asymmetry": 0.0, "isotope": "39K", "quadrupole_coupling_size_MHz": 1.21, "highest_NQR_line_MHz": 0.604}, "Ag1": {"Vzz_1e21_V_per_m2": 1.21, "asymmetry": 0.0}, "Ag2": {"Vzz_1e21_V_per_m2": 1.34, "asymmetry": 0.0}, "Bi": {"Vzz_1e21_V_per_m2": -2.18, "asymmetry": 0.0, "Vzz_axis": "along c", "isotope": "209Bi", "quadrupole_coupling_size_MHz": 22.2, "highest_NQR_line_MHz": 3.7}, "Cl1": {"Vzz_1e21_V_per_m2": -7.58, "asymmetry": 0.89, "isotope": "35Cl", "quadrupole_coupling_size_MHz": 15.0, "highest_NQR_line_MHz": 8.41}, "Cl2": {"Vzz_1e21_V_per_m2": 7.93, "asymmetry": 0.93, "isotope": "35Cl", "quadrupole_coupling_size_MHz": 15.7, "highest_NQR_line_MHz": 8.88}}}, "structure": {"cell": {"a": 7.091, "c": 18.785}, "sites": [["K", "3a", 0, 0, 0], ["Ag", "3a", 0, 0, 0.1995], ["Ag", "3a", 0, 0, 0.7204], ["Bi", "3a", 0, 0, 0.5203], ["Cl", "9b", 0.0141, 0.3409, 0.7831], ["Cl", "9b", 0.0788, 0.7273, 0.279]], "relaxed_in": "r²SCAN+rVV10", "starting_structure": "a calculated one from the Alexandria database"}, "ground_state": {"method": "r²SCAN+rVV10", "program": "dft", "energy_above_hull_meV_per_atom": 34, "magnetic_order": "none"}, "notes_on_the_results": {"notes": ["By Löwdin's projections, Bi's p orbital along the axis of Vzz holds 0.61 electrons, and the two across it 0.60 each on average. These counts move charge from anions to cations, so they compare only between sites with like neighbours, and to about 0.03 electron. In our tests an imbalance of under 0.2 electron followed the gradient poorly.", "Where the asymmetry is near 1, Vzz's sign and axis say little."]}, "run_times": {"this_property": ["r²SCAN+rVV10 single point with electric field gradients (10 atoms, 162 k-points, 800 eV cutoff): 2.1 min on 4 vCPUs (Intel Xeon).", "r²SCAN+rVV10 single point (10 atoms, 162 k-points): 63 s on 4 vCPUs (Intel Xeon).", "Together these used 13 vCPU-minutes."]}}